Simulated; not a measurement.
{"formula": "K2SrIn7", "space_group": "Cmcm", "property": "orbital make-up of the electronic states", "method": {"name": "r²SCAN, with Löwdin's projections of the states", "program": "our DFT code", "known_error": "In our tests on 61 crystals, our DFT code and VASP agreed within 0.05 eV on a centre and 1 point on a share nine times in ten, but another choice of orbitals often changes a share by 10 to 60% of itself, and typically moves a centre by 0.1 eV, or by 0.3 for an early metal's d and 0.7 for a metal's p."}, "notes": ["Our DFT code projects the states on free atoms' orbitals, made orthogonal by Löwdin's method, and our own script averages over energy, so counts and shares are approximate.", "A shell's centre is the mean energy of the middle 80% of its filled states, over all its element's atoms, and its marks are the means around their 10% and 90% points. Its count includes its share of the bonds, so a formally empty shell has one too.", "Energies are from the Fermi level, and states are counted down to −17 eV. A shell may have gaps between its marks, so its centre is a mean and needn't be a level. Weight in a distant band can pull a mark far out, and the centre too.", "Densities of states are of both spins, and are converged to about 5%, except beside narrow peaks and in dips. Those at the Fermi level are averaged over about 0.1 eV, so beside a steep edge they take in its tail.", "The empty d shell of K isn't projected on, though those of Ca, Sr and Ba are. So the other atoms' figures take in part of that weight, and can read up to about a fifth higher than they would beside one of those three.", "The rest of the states lies in shells that aren't named, such as most elements' outer s, or in no orbital, as between the atoms. Most metals' empty p shells aren't projected on, so their neighbours' counts and shares take in part of that weight.", "The empty d shell of Sr is projected on for the shares, and not for the counts.", "The d shell of Sr is wide enough to take in part of the neighbours' states, so its weight at the Fermi level can be too high.", "These states are calculated without spin–orbit coupling, which would split In 5p."], "values": {"filled_shells": {"K 3p": {"electrons_per_atom": 6.0, "centre_eV": -15.27, "lower_mark_eV": -15.4, "upper_mark_eV": -15.0}, "In 5s": {"electrons_per_atom": 1.2, "centre_eV": -5.53, "lower_mark_eV": -7.9, "upper_mark_eV": -2.4}, "In 5p": {"electrons_per_atom": 2.2, "centre_eV": -2.43, "lower_mark_eV": -6.5, "upper_mark_eV": -0.5}}, "states_at_the_fermi_level_per_eV_per_atom": 0.24, "mean_states_per_eV_per_atom_in_ranges_from_the_fermi_level": {"−1.5 to 0 eV": 0.48, "−0.3 to 0 eV": 0.26, "0 to 0.3 eV": 0.24, "0 to 1.5 eV": 0.38}, "shares_at_the_fermi_level_percent": {"In 5p": 77, "Sr 4d": 10, "In 5s": 9, "the rest": 4}, "states_at_the_fermi_level_per_eV_per_atom_of_its_element": {"Sr 4d": 0.24, "In 5s": 0.03, "In 5p": 0.26}}, "structure": {"cell": {"a": 5.059, "b": 12.024, "c": 19.86}, "sites": [["K", "8f", 0, 0.1605, 0.0522], ["Sr", "4c", 0, 0.3414, 0.25], ["In", "4c", 0, 0.044, 0.25], ["In", "8f", 0, 0.1221, 0.6299], ["In", "8f", 0, 0.3593, 0.6751], ["In", "8f", 0, 0.4588, 0.0721]], "relaxed_in": "r²SCAN", "starting_structure": "a calculated one from the Materials Project"}, "ground_state": {"method": "r²SCAN", "program": "our DFT code", "energy_above_hull_meV_per_atom": 0, "magnetic_order": "none"}, "notes_on_the_results": {"notes": ["Within 1.5 eV of the Fermi level the density of states, per eV and atom and averaged over about 0.1 eV, is highest (0.69) at the lower end of that range. Within 1.5 eV of the Fermi level it is lowest (0.22) at +0.40 eV."]}, "run_times": {"this_property": ["Our DFT code, r²SCAN single point with density of states, 2 runs (20 atoms, 192 k-points, 784-point k-mesh for the density of states): 81 to 82 s each on 16 vCPUs (AMD EPYC).", "Of these, the runs added for the analysis of the shells (methods run: r²SCAN) used 22 vCPU-minutes.", "Of these, the runs added for the analysis of the Fermi level (methods run: r²SCAN) used 22 vCPU-minutes.", "A calculation may also rest on runs that weren't added for it."]}}